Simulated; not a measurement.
{"formula": "Fe2ScCl8", "space_group": "Cm", "property": "Bader charges", "method": {"name": "r²SCAN+U+rVV10 (U = 2.5 eV on Fe), with Bader's analysis of the density", "program": "our DFT code", "known_error": "In our tests on over 100 crystals, our DFT code's and VASP's mean charges of an element differed by 0.01 e in the median, and by about 0.3 e at most, in perchlorates, where our DFT code's match a calculation with all the electrons."}, "notes": ["Sites are numbered by element in the order of the structure's list, and are given only where an element's atoms differ by 0.05 e or more.", "A Bader charge is not an oxidation state: in a salt it's usually smaller, and in an alloy it also counts how the atoms share the space.", "Our own script averages the atoms' charges, and gives any maximum of the density on a bond between two like atoms of a non-metal or metalloid to those atoms.", "The remaining notes are on the crystal's structure and ground state.", "In our tests on five chlorides and bromides, the gap in r²SCAN with a U was up to 1.5 eV too narrow.", "r²SCAN+U+rVV10 can choose the wrong magnetic order, or give one to a crystal that really has none.", "With a U, an order of the d orbitals can distort a crystal far more than it really does."], "caution": "The crystal's structure or ground state is in some doubt; see the notes after the results.", "values": {"mean_charges_e": {"Fe": 1.46, "Sc": 2.0, "Cl": -0.61}, "charges_of_unlike_sites_e": {"Fe1": 1.31, "Fe2": 1.61, "Cl1": -0.68, "Cl2": -0.62, "Cl3": -0.5, "Cl4": -0.64, "Cl5": -0.64, "Cl6": -0.59}, "mean_basin_volumes_Å3": {"Fe": 12.2, "Sc": 9.7, "Cl": 31.2}}, "structure": {"cell": {"a": 12.994, "b": 7.291, "c": 6.025, "beta": 91.96}, "sites": [["Fe", "2a", 0, 0, 0], ["Fe", "2a", 0.351, 0, 0.2285], ["Sc", "2a", 0.1708, 0, 0.6328], ["Cl", "2a", 0.0162, 0, 0.3877], ["Cl", "2a", 0.3456, 0, 0.8568], ["Cl", "2a", 0.5093, 0, 0.3389], ["Cl", "2a", 0.8386, 0, 0.8877], ["Cl", "4b", 0.1036, 0.2403, 0.8605], ["Cl", "4b", 0.2617, 0.2308, 0.3793]], "relaxed_in": "r²SCAN+U+rVV10 (U = 2.5 eV on Fe)", "starting_structure": "a calculated one from the Alexandria database"}, "ground_state": {"method": "r²SCAN+U+rVV10", "program": "our DFT code", "energy_above_hull_meV_per_atom": 107, "magnetic_order": "ferromagnetic", "kind_of_order_is_decided_in_this_method": false}, "notes_on_the_results": {"notes": ["The remaining notes are on the crystal's structure and ground state.", "The crystal's relaxation moved far from the starting structure.", "The crystal's relaxation began in space group C2/m with 11 atoms in the primitive cell, and didn't keep that symmetry.", "The magnetic order is undecided, since the lowest states are too close to rank with confidence."]}, "run_times": {"this_property": ["Our DFT code, r²SCAN+U+rVV10 single point with Bader charges (11 atoms, 144 k-points, spin-polarised): 48 s on 16 vCPUs (Intel Xeon)."]}}